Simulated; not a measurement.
{"material": "amorphous SiO₂/largely crystalline HfO₂ with an oxide layer of 75% Sr and 25% Sn", "family": "dipole layers between amorphous silica and largely crystalline hafnia", "design": {"dopant": "Sr", "codopant": "Sn", "share": 25}, "added_cations_1e14_per_cm2": {"Sn": 1.81, "Sr": 5.44}, "method": "Learned potentials made this structure. NEP89 quenched the two films, and PET-MAD relaxed them, and then, with every mass set to 25 u, melted the middle of the stack at 5000 K, held it at 3200 K for 4.5 ps, cooled it to 1400 K in 9 ps and then to 100 K, and relaxed it. r²SCAN at 500 eV (PAW, Γ point, dipole correction) then relaxed it for up to 12 steps, towards 0.12 eV/Å. Atoms tagged 0 stayed where the potentials put them, and those tagged 2 moved as one body. The undoped stacks' and crystalline oxides' values were calculated beforehand in the DFT code, with the same PAW files. A threshold shift is the vacuum step of a blank, which is the same stack with a layer of HfO₂, less this stack's.", "check_against_measurements": "This method missed its check: for six elements, differences between mean shifts were 0.32 V off, where 0.25 was allowed and predicting no change gives 0.44. That supports a large change's direction, and not its size. The other quantities are unchecked. No measured shift was compared for Sn. Measured with Sr alone, in other stacks: the most negative of five caps of unknown dose (Kirsch et al., Applied Physics Letters, 2008), whose shifts were 0.25 to 0.6 V in size (Sivasubramani et al., VLSI Symposium 2007).", "limits": "There is no silicon channel, gate metal or fixed charge, and the layer was put at the interface by hand. The potentials have no explicit long-range electrostatics. PET-MAD's energies favour large dipoles more than r²SCAN's do, so it probably exaggerates differences between layers. The slab's free faces can set its gap. The melt's height is fixed by an assumed volume for each oxide, which the added thickness mostly repeats.", "note": "This is one small glass. Its step scatters from glass to glass by 0.6 to 1.2 V, depending on the layer, so only the mean of many is a prediction. A state's shares are as the DFT code divides it among the atoms, and another division would give other shares.", "zero_of_the_shifts": "The blank only adds HfO₂ to HfO₂, which should shift nothing, yet its vacuum step lies 0.26 ± 0.05 V from that of the stack with no layer, for an unknown cause. So the zero of these shifts is unsure by about that much, and those from the blank were mostly more negative than the measured ones.", "threshold_shift_of_all_cells_V": {"mean": -0.89, "standard_error": 0.088, "cells": 121, "mean_from_the_stack_with_no_layer": -0.623}, "r2SCAN": {"vacuum_step_hafnia_less_silica_eV": 0.644, "slab_gap_eV": 1.199, "highest_filled_state_shares": {"O": 0.96, "Si": 0.0, "Hf": 0.04, "Sr": 0.0, "Sn": 0.0}, "lowest_empty_state_shares": {"O": 0.57, "Si": 0.02, "Hf": 0.03, "Sr": 0.02, "Sn": 0.36}, "threshold_shift_V": -2.138, "largest_force_left_eV_per_angstrom": 0.675, "dopants": {"Sn": {"effective_coordination_number": 4.31, "oxygen_bond_angstrom": 1.995, "share_of_its_oxygens_on_Si": 0.12, "share_of_its_oxygens_on_Hf": 0.75}, "Sr": {"effective_coordination_number": 5.37, "oxygen_bond_angstrom": 2.53, "share_of_its_oxygens_on_Si": 0.7, "share_of_its_oxygens_on_Hf": 0.4}}, "Si_O_Si_bridges": 40, "oxygens_on_one_Si": 15, "O_O_bonds": 0}, "HSE06_on_that_structure": {"vacuum_step_hafnia_less_silica_eV": 0.61, "slab_gap_eV": 2.237}, "structure_from_the_learned_potentials": {"cell_angstrom": [10.5, 10.5, 29.0], "elements": "O Si Si O O Si Si O O Si O O Si O O O O O Si O O O O O O O O O Si O O Si O O O Si Si O O O Si O O O Si O O Si O O Si Si Si O Si O O O O Si O O Si Si Si O Si Si O O O O Hf Hf O Hf Hf O O O Hf Hf O O O O O O O O O O Hf O O O Hf Hf Hf O O O O O O Hf O Hf O O O O O O O O O Hf Hf Hf O O O Hf O O O Hf O O Hf Hf Hf O O Hf O O Hf O O Hf O Hf Sr Sr O Sr O O O Sr O Sn O O O O O Sr Sn Sr", "tags": "100010111110100100110000101010101110111100001000010111000110101000100110121112112212122212122221121221112221121211222221211111121211212222111122111111111111111111", "positions_angstrom": [[0.143, 0.273, 9.697], [2.773, 7.508, 6.011], [5.548, 6.995, 6.815], [3.584, 1.217, 7.756], [9.243, 2.641, 16.043], [3.217, 6.475, 8.522], [10.332, 4.484, 10.358], [2.382, 8.862, 14.268], [3.923, 10.462, 10.163], [1.547, 2.343, 13.184], [8.087, 2.556, 9.257], [2.497, 7.604, 7.611], [2.148, 7.458, 13.542], [8.548, 8.969, 5.853], [0.393, 4.509, 6.59], [9.02, 7.433, 11.276], [6.854, 7.806, 7.327], [10.115, 5.268, 8.953], [3.916, 1.243, 9.318], [2.378, 1.484, 14.274], [9.142, 8.653, 8.424], [6.147, 5.694, 6.054], [2.276, 0.732, 5.624], [8.913, 0.657, 7.39], [2.423, 3.442, 12.285], [10.33, 0.14, 5.246], [6.731, 2.209, 14.46], [8.212, 4.478, 7.297], [10.039, 2.128, 17.341], [4.796, 1.503, 5.474], [6.829, 10.362, 17.789], [2.027, 4.667, 6.544], [3.087, 6.689, 10.096], [8.846, 4.152, 11.004], [3.922, 2.633, 10.121], [0.05, 9.358, 8.844], [3.868, 3.348, 11.633], [5.61, 7.078, 10.995], [9.279, 1.523, 11.487], [0.89, 7.716, 12.537], [6.69, 4.342, 6.754], [7.545, 0.778, 5.13], [4.416, 7.71, 5.859], [2.776, 3.269, 6.134], [8.26, 2.605, 10.888], [5.593, 3.934, 7.897], [2.401, 5.958, 5.576], [9.656, 5.201, 7.405], [9.346, 6.672, 6.794], [0.562, 5.664, 11.165], [8.824, 0.057, 5.858], [0.24, 1.453, 10.778], [0.085, 7.285, 11.165], [0.658, 8.241, 9.901], [1.202, 10.078, 5.951], [2.55, 5.073, 8.032], [4.798, 6.534, 8.176], [0.504, 2.985, 10.168], [1.331, 1.164, 11.941], [6.364, 1.635, 5.887], [4.443, 4.843, 11.355], [6.475, 1.238, 7.469], [6.174, 1.804, 13.002], [3.366, 1.736, 6.241], [7.773, 1.135, 8.453], [0.888, 9.844, 7.542], [4.168, 6.501, 11.302], [8.456, 7.984, 7.119], [6.737, 3.186, 5.642], [3.498, 7.133, 12.627], [7.457, 0.122, 9.619], [1.851, 8.677, 5.358], [5.201, 0.908, 18.805], [4.617, 2.171, 23.444], [2.661, 9.922, 20.236], [1.479, 0.66, 19.252], [0.87, 4.94, 18.896], [2.866, 1.022, 23.868], [0.959, 7.038, 19.014], [6.95, 7.898, 13.718], [2.864, 10.088, 22.341], [6.369, 10.087, 22.339], [0.269, 3.099, 13.663], [4.616, 3.424, 21.862], [7.417, 3.825, 17.577], [6.369, 8.714, 23.809], [9.867, 8.713, 23.82], [8.127, 8.676, 21.858], [7.185, 2.007, 19.532], [2.864, 6.275, 23.87], [4.463, 9.571, 18.344], [4.617, 0.699, 22.053], [9.864, 4.833, 22.345], [8.116, 5.952, 22.05], [6.367, 1.022, 23.867], [7.565, 6.415, 18.448], [8.229, 0.232, 19.485], [4.616, 7.421, 23.441], [6.641, 5.509, 16.866], [1.108, 8.675, 21.858], [8.119, 3.426, 21.86], [10.124, 0.212, 20.13], [6.314, 7.792, 16.732], [8.336, 8.718, 19.063], [1.115, 0.703, 22.052], [2.863, 4.835, 22.348], [4.615, 5.949, 22.054], [9.518, 7.283, 18.218], [6.376, 4.699, 20.22], [6.368, 3.463, 23.815], [2.065, 4.569, 17.08], [8.118, 0.702, 22.049], [3.28, 1.645, 18.849], [9.735, 4.965, 20.17], [1.115, 3.424, 21.865], [2.862, 8.715, 23.809], [6.366, 6.274, 23.868], [8.118, 2.169, 23.443], [6.366, 4.836, 22.344], [7.393, 1.436, 16.259], [4.617, 8.674, 21.858], [5.98, 0.254, 12.734], [5.131, 5.588, 15.266], [6.276, 8.474, 18.648], [9.491, 8.113, 16.397], [1.472, 9.619, 18.018], [6.334, 10.072, 20.186], [8.118, 7.421, 23.44], [7.876, 5.902, 15.312], [9.862, 3.461, 23.819], [8.066, 3.858, 19.48], [2.799, 8.359, 18.875], [1.113, 7.422, 23.442], [4.674, 7.282, 19.428], [9.863, 6.27, 23.87], [9.866, 10.083, 22.343], [9.866, 1.018, 23.87], [1.114, 5.95, 22.054], [4.584, 5.346, 19.651], [5.472, 1.782, 17.021], [10.162, 3.044, 18.689], [3.298, 5.882, 16.181], [2.866, 3.464, 23.82], [1.115, 2.168, 23.447], [6.56, 5.062, 9.822], [7.185, 9.024, 11.364], [10.018, 5.49, 17.498], [0.739, 9.94, 15.704], [3.062, 7.508, 17.091], [1.992, 6.216, 14.598], [6.919, 2.635, 11.744], [3.205, 2.406, 16.456], [4.681, 2.491, 12.731], [6.579, 5.859, 13.628], [9.043, 0.882, 17.7], [2.7, 4.927, 20.05], [4.727, 5.061, 17.709], [1.028, 1.513, 17.178], [8.015, 10.331, 15.256], [10.177, 4.821, 15.125], [7.711, 8.402, 15.447], [3.554, 10.312, 12.659]]}, "structure_after_r2SCAN": {"cell_angstrom": [10.5, 10.5, 29.0], "elements": "O Si Si O O Si Si O O Si O O Si O O O O O Si O O O O O O O O O Si O O Si O O O Si Si O O O Si O O O Si O O Si O O Si Si Si O Si O O O O Si O O Si Si Si O Si Si O O O O Hf Hf O Hf Hf O O O Hf Hf O O O O O O O O O O Hf O O O Hf Hf Hf O O O O O O Hf O Hf O O O O O O O O O Hf Hf Hf O O O Hf O O O Hf O O Hf Hf Hf O O Hf O O Hf O O Hf O Hf Sr Sr O Sr O O O Sr O Sn O O O O O Sr Sn Sr", "tags": "100010111110100100110000101010101110111100001000010111000110101000100110121112112212122212122221121221112221121211222221211111121211212222111122111111111111111111", "positions_angstrom": [[0.07, 0.258, 9.686], [2.773, 7.508, 6.011], [5.548, 6.995, 6.815], [3.584, 1.217, 7.756], [9.38, 2.774, 15.747], [3.217, 6.475, 8.522], [10.274, 4.491, 10.366], [2.146, 9.028, 14.12], [3.959, 10.486, 10.172], [1.375, 2.461, 13.022], [8.077, 2.567, 9.213], [2.497, 7.604, 7.611], [1.86, 7.615, 13.462], [8.548, 8.969, 5.853], [0.393, 4.509, 6.59], [8.844, 7.384, 11.107], [6.854, 7.806, 7.327], [10.115, 5.268, 8.953], [3.843, 1.253, 9.323], [2.149, 1.68, 14.184], [9.142, 8.653, 8.424], [6.147, 5.694, 6.054], [2.276, 0.732, 5.624], [8.913, 0.657, 7.39], [2.322, 3.539, 12.167], [10.33, 0.14, 5.246], [6.695, 2.454, 14.279], [8.212, 4.478, 7.297], [10.068, 2.234, 17.076], [4.796, 1.503, 5.474], [6.86, 10.299, 17.154], [2.027, 4.667, 6.544], [3.219, 6.736, 10.1], [8.772, 4.171, 10.975], [3.886, 2.666, 10.081], [0.05, 9.358, 8.844], [3.776, 3.36, 11.586], [5.622, 6.955, 11.628], [9.172, 1.489, 11.431], [0.585, 7.829, 12.482], [6.69, 4.342, 6.754], [7.545, 0.778, 5.13], [4.416, 7.71, 5.859], [2.776, 3.269, 6.134], [8.203, 2.623, 10.847], [5.593, 3.934, 7.897], [2.401, 5.958, 5.576], [9.656, 5.201, 7.405], [9.346, 6.672, 6.794], [0.481, 5.693, 11.175], [8.824, 0.057, 5.858], [0.15, 1.464, 10.732], [-0.08, 7.283, 11.091], [0.626, 8.206, 9.874], [1.202, 10.078, 5.951], [2.55, 5.073, 8.032], [4.798, 6.534, 8.176], [0.401, 2.985, 10.111], [1.283, 1.202, 11.844], [6.364, 1.635, 5.887], [4.4, 4.854, 11.388], [6.475, 1.238, 7.469], [6.097, 1.918, 12.906], [3.366, 1.736, 6.241], [7.773, 1.135, 8.453], [0.888, 9.844, 7.542], [4.043, 6.459, 11.456], [8.456, 7.984, 7.119], [6.737, 3.186, 5.642], [3.245, 7.245, 12.586], [7.423, 0.146, 9.612], [1.851, 8.677, 5.358], [5.1, 0.968, 18.484], [4.581, 2.196, 22.97], [2.697, 9.968, 19.788], [1.431, 0.729, 18.988], [0.824, 4.984, 18.564], [2.83, 1.048, 23.394], [0.916, 7.087, 18.631], [6.954, 8.399, 13.764], [2.827, 10.114, 21.866], [6.333, 10.112, 21.865], [0.004, 3.21, 13.174], [4.58, 3.449, 21.388], [7.392, 3.751, 17.088], [6.332, 8.74, 23.335], [9.83, 8.739, 23.346], [8.091, 8.701, 21.383], [7.157, 1.975, 19.009], [2.828, 6.301, 23.395], [4.417, 9.634, 17.89], [4.58, 0.725, 21.579], [9.828, 4.859, 21.871], [8.08, 5.977, 21.575], [6.331, 1.048, 23.393], [7.572, 6.22, 18.033], [8.195, 0.187, 19.062], [4.58, 7.447, 22.966], [6.591, 5.463, 16.493], [1.072, 8.701, 21.383], [8.082, 3.451, 21.386], [10.056, 0.158, 19.705], [6.271, 7.701, 16.362], [8.148, 8.672, 18.598], [1.079, 0.728, 21.577], [2.827, 4.86, 21.873], [4.579, 5.974, 21.58], [9.433, 7.247, 17.898], [6.304, 4.683, 19.742], [6.332, 3.489, 23.341], [1.998, 4.605, 16.812], [8.082, 0.728, 21.574], [3.272, 1.752, 18.606], [9.624, 5.144, 19.705], [1.079, 3.45, 21.39], [2.826, 8.74, 23.334], [6.33, 6.299, 23.393], [8.082, 2.195, 22.968], [6.33, 4.861, 21.87], [7.392, 1.758, 16.054], [4.581, 8.7, 21.383], [5.906, 0.363, 12.695], [4.838, 5.777, 14.684], [6.048, 8.488, 18.3], [9.336, 8.202, 16.116], [1.369, 9.706, 17.684], [6.26, 10.091, 19.674], [8.082, 7.447, 22.966], [7.561, 5.617, 14.68], [9.826, 3.487, 23.344], [8.04, 3.894, 19.102], [2.614, 8.399, 18.492], [1.077, 7.448, 22.967], [4.543, 7.27, 18.984], [9.827, 6.295, 23.395], [9.83, 10.109, 21.868], [9.83, 1.044, 23.396], [1.078, 5.976, 21.579], [4.518, 5.344, 19.242], [5.418, 1.84, 16.74], [10.078, 3.126, 18.432], [3.126, 5.941, 15.876], [2.83, 3.49, 23.346], [1.079, 2.194, 22.972], [6.527, 4.975, 9.795], [7.323, 9.281, 11.442], [10.011, 5.547, 17.065], [0.447, 10.204, 15.441], [3.018, 7.592, 16.708], [1.71, 6.331, 14.433], [6.788, 2.7, 11.585], [3.18, 2.528, 16.247], [4.566, 2.531, 12.703], [6.243, 6.632, 13.656], [9.069, 0.964, 17.351], [2.655, 4.929, 19.605], [4.693, 5.086, 17.226], [1.06, 1.635, 17.006], [8.276, 10.744, 14.872], [9.986, 4.931, 14.709], [7.575, 9.061, 15.586], [3.449, 10.482, 12.689]]}, "run_times": ["melt and quench of 2 cells with the learned potential PET-MAD, 64 runs (162 atoms): 2,131 to 4,715 s each on 4 vCPUs (AMD EPYC, Intel Xeon).", "r²SCAN relaxation, 127 runs (162 atoms): 116 to 2,075 s each on 16 vCPUs (AMD EPYC, Intel Xeon).", "HSE06 single point, 3 runs (162 atoms): 518 to 958 s each on 16 vCPUs (AMD EPYC)."]}